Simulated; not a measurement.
{"formula": "MgPd6In", "space_group": "I4mm", "property": "orbital make-up of the electronic states", "method": {"name": "r²SCAN, with Löwdin's projections of the states", "program": "our DFT code", "known_error": "In our tests on 61 crystals, our DFT code and VASP agreed within 0.05 eV on a centre and 1 point on a share nine times in ten, but another choice of orbitals often changes a share by 10 to 60% of itself, and typically moves a centre by 0.1 eV, or by 0.3 for an early metal's d and 0.7 for a metal's p."}, "notes": ["Our DFT code projects the states on free atoms' orbitals, made orthogonal by Löwdin's method, and our own script averages over energy, so counts and shares are approximate.", "A shell's centre is the mean energy of the middle 80% of its filled states, over all its element's atoms, and its marks are the means around their 10% and 90% points. Its count includes its share of the bonds, so a formally empty shell has one too.", "Energies are from the Fermi level, and states are counted down to −12 eV, or −17 for In 5s and In 5p. A shell may have gaps between its marks, so its centre is a mean and needn't be a level. Weight in a distant band can pull a mark far out, and the centre too.", "Densities of states are of both spins, and are converged to about 5%, except beside narrow peaks and in dips. Those at the Fermi level are averaged over about 0.1 eV, so beside a steep edge they take in its tail.", "The rest of the states lies in shells that aren't named, such as most elements' outer s, or in no orbital, as between the atoms. Most metals' empty p shells aren't projected on, so their neighbours' counts and shares take in part of that weight.", "These states are calculated without spin–orbit coupling, which would split In 5p."], "structure": {"cell": {"a": 3.993, "c": 15.648}, "sites": [["Mg", "2a", 0, 0, 0], ["Pd", "2a", 0, 0, 0.2495], ["Pd", "2a", 0, 0, 0.5018], ["Pd", "4b", 0, 0.5, 0.124], ["Pd", "4b", 0, 0.5, 0.3777], ["In", "2a", 0, 0, 0.7521]], "relaxed_in": "r²SCAN", "starting_structure": "a calculated one from the Open Quantum Materials Database"}, "values": {"filled_shells": {"Pd 4d": {"electrons_per_atom": 9.4, "centre_eV": -2.47, "lower_mark_eV": -4.2, "upper_mark_eV": -0.7}, "In 5s": {"electrons_per_atom": 1.1, "centre_eV": -6.07, "lower_mark_eV": -7.8, "upper_mark_eV": -0.9}, "In 5p": {"electrons_per_atom": 1.9, "centre_eV": -3.62, "lower_mark_eV": -5.5, "upper_mark_eV": -1.1}}, "states_at_the_fermi_level_per_eV_per_atom": 0.76, "mean_states_per_eV_per_atom_in_ranges_from_the_fermi_level": {"−1.5 to 0 eV": 1.45, "−0.3 to 0 eV": 1.15, "0 to 0.3 eV": 0.35, "0 to 1.5 eV": 0.29}, "shares_at_the_fermi_level_percent": {"Pd 4d": 85, "In 5s": 2, "In 5p": 2, "the rest": 10}, "states_at_the_fermi_level_per_eV_per_atom_of_its_element": {"Pd 4d": 0.86, "In 5s": 0.15, "In 5p": 0.14}}, "ground_state": {"method": "r²SCAN", "program": "our DFT code", "energy_above_hull_meV_per_atom": 6, "magnetic_order": "none"}, "notes_on_the_results": {"notes": ["Within 1.5 eV of the Fermi level the density of states, per eV and atom and averaged over about 0.1 eV, is highest (2.51) at the lower end of that range. Within 1.5 eV of the Fermi level it is lowest (0.17) at +0.45 eV."]}, "run_times": {"this_property": ["Our DFT code, r²SCAN single point with density of states (8 atoms, 9×9×9 k-mesh, 17×17×17 k-mesh for the density of states): 46 s on 16 vCPUs (AMD EPYC)."]}}